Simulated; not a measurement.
{"formula": "Ca3Si8P14", "space_group": "P2_1/c", "property": "point defect", "of": {"defect": "S on P's site", "site": ["P", "4e", 0.4088, 0.1031, 0.2876]}, "method": {"name": "DD-RSH-CAM supercell at one k-point, with the atoms held where r²SCAN left them after a search in PBEsol, and corrected for its size", "program": "VASP 6.6.1, with our DFT code for the band gap and the permittivities, and pydefect 0.10.1 for the correction", "known_error": "Seventeen donors' levels were 0.19 eV from measured ones on average, but the six deeper than 0.1 eV were 0.4 off and the worst 1.7."}, "notes": ["Charges from +1 to −1 were calculated, in a supercell of 100 atoms whose images lie 12.5 Å apart. There, at one mean-value k-point, away from Γ, VASP relaxed eleven defect structures with PBEsol, and then, with r²SCAN, the best at each charge that the defect held. A relaxation stops, often at its first step in the second functional, once it is predicted to gain under 4 meV more in the first or 8 meV in the second, and that gain is counted. One that runs out of steps may have up to 50 meV left. The size correction (after Kumagai and Oba) uses a static permittivity of 13.0 to 14.6 by axis. Of three sites it is on the one that is lowest at a charge of +1, by 0.60 and 0.61 eV in PBEsol. Its other charges were started only there, and on another site its levels may differ. Of the seven sites that P has, only three were calculated.", "Only the nearest neighbours are listed, so longer bonds may be left out.", "The remaining notes are on the crystal's structure and ground state.", "The gap in r²SCAN is typically 20 to 30% too narrow, by our tests."], "structure": {"cell": {"a": 12.176, "b": 13.566, "c": 6.248, "beta": 90.85}, "sites": [["Ca", "2a", 0, 0, 0], ["Ca", "4e", 0.3322, 0.1542, 0.8254], ["Si", "4e", 0.0834, 0.1872, 0.4632], ["Si", "4e", 0.111, 0.6859, 0.0417], ["Si", "4e", 0.3476, 0.5467, 0.8833], ["Si", "4e", 0.3499, 0.6879, 0.3829], ["P", "4e", 0.141, 0.0537, 0.6422], ["P", "4e", 0.1458, 0.1786, 0.129], ["P", "4e", 0.1628, 0.5471, 0.8732], ["P", "4e", 0.167, 0.6736, 0.3871], ["P", "4e", 0.4088, 0.1031, 0.2876], ["P", "4e", 0.4174, 0.5535, 0.2241], ["P", "4e", 0.4244, 0.6795, 0.7165]], "relaxed_in": "r²SCAN", "starting_structure": "a calculated one from the Materials Project"}, "values": {"host_band_gap_eV": 1.56, "stable_charges": [1, -1], "further_charges_may_be_stable": true, "transition_levels": [{"charges": "+1/-1", "above_valence_band_eV": 1.1, "below_conduction_band_eV": 0.46}]}, "ground_state": {"method": "r²SCAN", "program": "our DFT code", "energy_above_hull_meV_per_atom": 0, "magnetic_order": "none"}, "notes_on_the_results": {"notes": ["VASP then ran DD-RSH-CAM on three of the defect's structures and on the perfect cell, with the atoms held. Those are the states that were stable in r²SCAN or might become so, and the hybrid hasn't tested any other charge. The valence-band top is the perfect cell's highest level, moved by r²SCAN's step from its k-point to the true top, and the gap of 1.6 eV is DD-RSH-CAM's by our DFT code. DD-RSH-CAM's share of exact exchange falls from 100% at short range to 10% at long range, which is the inverse of the crystal's electronic permittivity, and is half way between at 0.4 Å.", "As the Fermi level rises through the gap, the defect's charge goes from +1 to −1. (+1/−1) lies 1.10 eV above the valence-band top and 0.46 eV below the conduction-band bottom. It takes more than one electron at once, but there the charge 0 lies 0.10 eV higher, so near that a negative U isn't shown.", "Counting from the valence-band top, the study from r²SCAN's energies, in HSE06's gap of 1.5 eV, has (+1/−1) at 1.00 eV. That puts (+1/−1) 0.53 eV below HSE06's conduction-band bottom.", "At a charge of +1, it has 1 P at 2.17 Å and 1 Si at 2.21 Å, where P had 1 P at 2.22 Å and 1 Si at 2.25 Å, and lies 0.3 Å off the site. At a charge of −1, it has 1 Si at 2.11 Å, where P had 1 P at 2.22 Å and 1 Si at 2.25 Å (of which 1 P is now 3.14 Å away), and lies 0.6 Å off the site."]}, "run_times": {"this_property": ["Our DFT code, r²SCAN DFPT permittivity and Born charges with their ground state (50 atoms, 20 k-points, further k-points of its own for the field's response): 2.7 min on 16 vCPUs (AMD EPYC).", "Our DFT code, RPA@r²SCAN dielectric matrix at one q-point with its ground state (50 atoms, 2 k-points, 4,305 empty bands, 100 eV screening cutoff): 12 min on 16 vCPUs (AMD EPYC).", "Our DFT code, DD-RSH-CAM single point (50 atoms, 6 k-points): 3.0 min on 32 vCPUs (AMD EPYC).", "Our DFT code, DD-RSH-CAM's screened stand-in single point with band energies (50 atoms, 6 k-points, bands at 4 k-points): 9.6 min on 32 vCPUs (AMD EPYC).", "Our DFT code, r²SCAN single point (50 atoms, 12 k-points): 9 s on 16 vCPUs (AMD EPYC).", "Our DFT code, HSE06 single point with band energies (50 atoms, 6 k-points, bands at 4 k-points): 3.7 min on 32 vCPUs (AMD EPYC).", "Our DFT code, r²SCAN single point with band energies (50 atoms, 45 k-points, bands at 4 k-points): 20 s on 16 vCPUs (AMD EPYC).", "Our DFT code, r²SCAN DFPT Γ-point phonons, permittivity and Born charges with their ground state (50 atoms, 20 k-points, further k-points of its own for the field's response): 7.1 min on 16 vCPUs (AMD EPYC).", "pydefect, finite-size charge corrections, 12 runs: 2 to 3 s each on 4 vCPUs, summing to 25 s.", "Its runs, timed or not, include those on the perfect crystal, and the semilocal search for the defect's structures."]}}